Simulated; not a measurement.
{"formula": "Ca3Al2As4", "space_group": "C2/c", "property": "point defect", "of": {"defect": "Si on Al's site"}, "method": {"name": "r²SCAN supercell at one k-point, searched from several starting structures in PBEsol, corrected for its size, and set against HSE06's band edges", "program": "VASP 6.6.1, with our DFT code for the band edges and the permittivity, and pydefect 0.10.1 for the correction", "known_error": "Twenty donors' levels were 0.15 eV from measured ones on average, but the seven deeper than 0.1 eV were 0.4 off and the worst 1.4; formation energies were 0.5 eV off for Schottky and Frenkel pairs, nearly all in halides, and a like calculation of neutral oxygen vacancies was 0.8 eV off."}, "notes": ["Charges from +1 to −1 were calculated, in a supercell of 54 atoms whose images lie 10.1 Å apart. There, at one mean-value k-point, away from Γ, VASP relaxed nine defect structures with PBEsol, and then, with r²SCAN, the best at each charge that the defect held. A relaxation stops, often at its first step in the second functional, once it is predicted to gain under 4 meV more in the first or 8 meV in the second, and that gain is counted. One that runs out of steps may have up to 50 meV left. The size correction (after Kumagai and Oba) uses a static permittivity of 14 to 24 by axis.", "The remaining notes are on the crystal's structure and ground state.", "The gap in r²SCAN is typically 20 to 30% too narrow, by our tests."], "caution": "Some of these results are doubtful; see the notes after them.", "values": {"host_band_gap_eV": 1.73, "stable_charges": [1, 0, -1], "transition_levels": [{"charges": "+1/0", "above_valence_band_eV": 1.34, "below_conduction_band_eV": 0.39}, {"charges": "0/-1", "above_valence_band_eV": 1.41, "below_conduction_band_eV": 0.32}], "formation_energy_with_fermi_level_at_valence_band_top_eV": {"+1": 0.07, "0": 1.41, "-1": 2.81}, "formation_energy_with_fermi_level_in_mid_gap_eV": 0.93, "growth_for_these_energies": {"favours_the_defect": "most", "chemical_potentials_from_elements_at_0_K_eV": {"Si": 0.0, "Al": -0.72}, "in_equilibrium_with": ["solid Ca₃Si₂As₄ from the Materials Project"]}, "unpaired_electrons": {"+1": 0, "0": 1, "-1": 0}, "capture_of_a_carrier": {"charge_before": 0, "captures": "hole", "zero_phonon_line_eV": 1.34, "relaxation_energy_eV": 0.28, "mean_phonon_energy_meV": 23, "huang_rhys_factor": 11.9, "classical_barrier_to_nonradiative_capture_eV": 1.01, "emission_peak_if_radiative_eV": 1.06, "emission_width_at_300_K_eV": 0.29}}, "structure": {"cell": {"a": 12.982, "b": 10.108, "c": 6.636, "beta": 90.79}, "sites": [["Ca", "4e", 0, 0.0988, 0.25], ["Ca", "8f", 0.1214, 0.372, 0.9758], ["Al", "8f", 0.2038, 0.1241, 0.5891], ["As", "8f", 0.1115, 0.3294, 0.4763], ["As", "8f", 0.1544, 0.088, 0.9381]], "relaxed_in": "r²SCAN", "starting_structure": "a calculated one from the Materials Project"}, "ground_state": {"method": "r²SCAN", "program": "our DFT code", "energy_above_hull_meV_per_atom": 0, "magnetic_order": "none"}, "notes_on_the_results": {"notes": ["Aligned by the mean electrostatic potential, HSE06's valence-band top lies 0.18 eV below r²SCAN's, and its conduction-band bottom 0.11 eV above r²SCAN's, whose gap is 1.44 eV with the supercell's settings. Unless it is said below, a deep level stays put while those edges move, so its depth changes by that edge's shift.", "At a charge of +1, it has 4 As at 2.35 to 2.41 Å, where Al had 4 As at 2.44 to 2.51 Å. At a charge of 0, with one unpaired electron and 32% of the atoms' spin on one Si, it has 4 As at 2.38 to 2.54 Å, where Al had 4 As at 2.44 to 2.51 Å. At a charge of −1, it has 4 As at 2.39 to 2.90 Å, where Al had 4 As at 2.44 to 2.51 Å.", "At a charge of 0 the defect can capture a hole from the valence-band top, which frees 1.34 eV. The atoms then move, by 2.2 amu^½ Å in mass-weighted distance, and give 0.28 eV to phonons, so the emission peaks at 1.06 eV. Of that relaxation, 0.09 eV is the correction for the cell's size, mostly for the ions' polarisation beyond it. The motion and its forces are only those within the cell. By the forces that set off that motion, the phonons' mean energy is 23 meV, and so the Huang–Rhys factor is 12. That makes the band 0.19 eV wide at half its height in the cold, and 0.29 eV at 300 K. The two states' parabolas cross 1.0 eV up, which is the classical barrier to capture without light. Any error in HSE06's gap passes into these energies. Stiff modes rule the phonons' mean energy, so the Huang–Rhys factor is a lower bound. In our tests in GaN, this method's emission peaks were 0.15 to 0.9 eV too low.", "The charge 0 is stable by only 0.03 eV, which is within this method's error, so it may not be stable at all. Only the nearest neighbours are listed, so longer bonds may be left out.", "Another form of this crystal is 4 meV per atom lower, so this one may be unstable to a distortion that this supercell can't hold."]}, "run_times": {"this_property": ["Our DFT code, r²SCAN single point (18 atoms, 24 k-points): 9 s on 4 vCPUs (AMD EPYC).", "Our DFT code, HSE06 single point with band energies (18 atoms, 36 k-points, bands at 1 k-point): 2.3 min on 32 vCPUs (AMD EPYC).", "Our DFT code, r²SCAN single point with band energies (18 atoms, 50 k-points, bands at 4 k-points): 15 s on 4 vCPUs (AMD EPYC).", "Our DFT code, r²SCAN DFPT Γ-point phonons, permittivity and Born charges with their ground state (18 atoms, 54 k-points, further k-points of its own for the field's response): 3.0 min on 16 vCPUs (AMD EPYC).", "pydefect, finite-size charge corrections, 10 runs: 2 to 3 s each on 4 vCPUs (Intel Xeon), summing to 22 s.", "Its runs, timed or not, include those on the perfect crystal, and any on an element, but not those behind its hull of competing phases."]}}